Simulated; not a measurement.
{"formula": "Mo6Fe11C5", "space_group": "C2/m", "property": "relaxed structure and formation energy", "method": {"name": "r²SCAN", "program": "dft", "known_error": "On magnetic metals in our tests, it missed measured formation enthalpies by 0.08 eV per atom and volumes by 2% on average. Its competing phases and elements may have used any of our builds. Put on one zero, their energies agreed within 0.13 meV per atom in nine of ten, but about one magnetic run in fifty ended in another state."}, "notes": ["A learned potential took the relaxation's first steps, and DFT finished it. No distortion of lower symmetry was looked for, except any that an order of spins or orbitals brings, so the crystal may be unstable against one.", "The hull is built from a list of measured and predicted phases of these elements, in the same method. Most of those were relaxed by a learned potential and then loosely by DFT, which in a few left the potential's cell as it was.", "In our tests the cohesive energies of 22 transition metals missed by 0.4 eV per atom on average, and a compound carries its elements' errors in proportion.", "The states at the Fermi level are averaged over about 0.1 eV.", "A label such as Mo1 counts that element's sites, in the structure's order.", "Our list of phases has no other structure of this formula, so none was compared.", "r²SCAN puts the magnetic metals Cr, Fe and Co too low in energy beside many of their compounds, so one that has been made can seem unstable, most of all where that element is among its competing phases. In our tests, the formation energies of CoSb, Co₂P, Zr₂Co, HfCo₂, FeGe, FeSi and Cr₃Si lay about 0.1 to 0.2 eV per atom above measured ones, but those of Pt's alloys with Cr or Fe (CrPt₃, FePt, FePt₃ and Fe₃Pt) lay about as far below.", "r²SCAN can give a metal moments that are too large, or that the real one lacks, and can choose the wrong order."], "values": {"formation_energy_eV_per_atom": 0.064, "energy_above_hull_meV_per_atom": 139, "cohesive_energy_eV_per_atom": 5.54, "band_gap_eV": 0.0, "states_at_fermi_level_per_eV_per_atom": 0.57, "unenhanced_sommerfeld_coefficient_mJ_per_K2_per_mol_of_atoms": 1.35, "density_g_per_cm3": 8.44, "volume_Å3_per_atom": 11.18, "magnetic_order": "ferromagnetic", "kind_of_order_is_decided_in_this_method": true, "net_moment_μB_per_formula_unit": 28.28, "dimensions_of_bonding": 3, "is_polar": false, "nearest_neighbours_Å": {"Fe–C": 1.95, "Mo–C": 2.09, "Fe–Fe": 2.44}, "neighbours": {"Mo1": "2 C at 2.11 Å (122° apart), 5 Mo (1 at 2.72, 2 at 2.82 and 2 at 3.09 Å) and 9 Fe at 2.73 to 2.96 Å", "Mo2": "3 C (1 at 2.09, 1 at 2.13 and 1 at 2.33 Å), 8 Fe at 2.62 to 2.95 Å and 5 Mo at 2.79 to 3.09 Å", "Fe1": "6 Fe (2 at 2.54 and 4 at 2.55 Å) and 6 Mo (4 at 2.72 and 2 at 2.73 Å) [icosahedron]", "Fe2": "2 C at 2.12 Å (141° apart), 7 Fe at 2.45 to 2.69 Å and 4 Mo (2 at 2.72 and 2 at 2.89 Å)", "Fe3": "2 C at 2.02 Å (157° apart), 6 Fe at 2.44 to 2.75 Å and 5 Mo (2 at 2.62, 2 at 2.87 and 1 at 2.96 Å)", "Fe4": "3 C (1 at 1.95 and 2 at 2.58 Å), 7 Fe at 2.55 to 2.75 Å and 5 Mo (2 at 2.76, 1 at 2.83 and 2 at 2.95 Å) [2 more C at 3.09 Å]", "Fe5": "2 C at 2.13 and 2.14 Å (108° apart), 7 Fe at 2.44 to 2.63 Å and 4 Mo (2 at 2.80, 1 at 2.83 and 1 at 2.84 Å)", "C1": "2 Fe at 1.95 Å and 4 Mo at 2.09 Å [CFe₂Mo₄ octahedron, angles 86 to 94°]", "C2": "5 Fe (4 at 2.02 to 2.14 and 1 at 2.58 Å) and 3 Mo (1 at 2.11, 1 at 2.13 and 1 at 2.33 Å)"}, "lowest_mixture_of_other_formulas": [{"formula": "Fe", "share_of_atoms": 0.5}, {"formula": "MoC", "space_group": "P-6m2", "share_of_atoms": 0.364, "formation_energy_eV_per_atom": -0.159, "structure_is_from": "the Materials Project"}, {"formula": "Mo2C", "space_group": "Pbcn", "share_of_atoms": 0.136, "formation_energy_eV_per_atom": -0.132, "structure_is_from": "the Materials Project"}], "energy_above_that_mixture_meV_per_atom": 139}, "structure": {"cell": {"a": 10.959, "b": 7.647, "c": 6.72, "beta": 119.11}, "sites": [["Mo", "4i", 0.1116, 0, 0.7142], ["Mo", "8j", 0.1179, 0.3017, 0.9605], ["Fe", "2a", 0, 0, 0], ["Fe", "4h", 0, 0.3338, 0.5], ["Fe", "4i", 0.2655, 0, 0.2183], ["Fe", "4i", 0.3592, 0, 0.6794], ["Fe", "8j", 0.14, 0.1691, 0.3701], ["C", "2b", 0, 0.5, 0], ["C", "8j", 0.2053, 0.2413, 0.7137]], "relaxed_in": "r²SCAN", "before_relaxation": {"source": "a calculated one from the Materials Project", "space_group": "C2/m", "cell": {"a": 10.987, "b": 7.654, "c": 6.562, "beta": 120.72}, "sites": [["Mo", "4i", 0.1197, 0, 0.7154], ["Mo", "8j", 0.1156, 0.3019, 0.9605], ["Fe", "2a", 0, 0, 0], ["Fe", "4h", 0, 0.3351, 0.5], ["Fe", "4i", 0.2633, 0, 0.205], ["Fe", "4i", 0.3646, 0, 0.6634], ["Fe", "8j", 0.1422, 0.1657, 0.3734], ["C", "2b", 0, 0.5, 0], ["C", "8j", 0.1991, 0.2584, 0.6933]]}}, "notes_on_the_results": {"notes": ["Through its 2 C, Mo1 shares an edge with 1 Fe, and corners with 4 Mo (Mo–C–Mo 79 to 94°) and 8 Fe. Through its 3 C, Mo2 shares edges with 1 Mo and 1 Fe, and corners with 5 Mo (Mo–C–Mo 79 to 180°) and 10 Fe. Through their 2 C, Fe2 and Fe3 each share corners with 6 Mo and 8 Fe (Fe–C–Fe 70 to 135°). Through its 3 C, Fe4 shares edges with 3 Mo, and corners with 4 Mo and 9 Fe (Fe–C–Fe 65 to 180°). Through its 2 C, Fe5 shares an edge with 1 Fe, and corners with 6 Mo and 6 Fe (Fe–C–Fe 65 to 116°).", "The formation energy is relative to bcc Mo, ferromagnetic bcc Fe and graphite."]}, "run_times": {"relaxation_and_ground_state": ["The learned potential PET-OMat, first guess at the structure, which DFT may not use (22 atoms): 7 s on 4 vCPUs (Intel Xeon).", "r²SCAN single point, 2 runs (spin-polarised): 18 s (22 atoms, 45 k-points) and 41 s (44 atoms, 24 k-points) on 4 vCPUs (AMD EPYC).", "r²SCAN single point, 49 runs: from 11 s (22 atoms, 192 k-points, light settings) to 2.2 min (44 atoms, 192 k-points, spin-polarised) on 16 vCPUs, summing to 31 min.", "r²SCAN relaxation, 7 runs (spin-polarised): from 45 s (22 atoms, 150 k-points, 7 steps) to 3.9 min (88 atoms, 48 k-points, 7 steps) on 16 vCPUs (AMD EPYC), summing to 13 min.", "r²SCAN single point with band energies, 2 runs (22 atoms, 384 k-points, bands at 142 k-points, spin-polarised): 69 to 72 s each on 16 vCPUs (AMD EPYC).", "Together these used 13 vCPU-hours."]}}